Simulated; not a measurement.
{"formula": "TiW2Ir9", "space_group": "P4/mmm", "property": "Bader charges", "method": {"name": "r²SCAN, with Bader's analysis of the density", "program": "our DFT code", "known_error": "In our tests on over 100 crystals, our DFT code's and VASP's mean charges of an element differed by 0.01 e in the median, and by about 0.3 e at most, in perchlorates, where our DFT code's match a calculation with all the electrons."}, "notes": ["Sites are numbered by element in the order of the structure's list, and are given only where an element's atoms differ by 0.05 e or more.", "A Bader charge is not an oxidation state: in a salt it's usually smaller, and in an alloy it also counts how the atoms share the space.", "Our own script averages the atoms' charges, and gives any maximum of the density on a bond between two like atoms of a non-metal or metalloid to those atoms.", "Electrons between the atoms, as in an electride, count as an atom's unless the density has a maximum there.", "The values leave out spin–orbit coupling."], "structure": {"cell": {"a": 3.864, "c": 11.597}, "sites": [["Ti", "1a", 0, 0, 0], ["W", "2g", 0, 0, 0.3293], ["Ir", "1c", 0.5, 0.5, 0], ["Ir", "2e", 0, 0.5, 0.5], ["Ir", "2h", 0.5, 0.5, 0.3345], ["Ir", "4i", 0, 0.5, 0.1692]], "relaxed_in": "r²SCAN", "starting_structure": "a calculated one from the Alexandria database"}, "values": {"mean_charges_e": {"Ti": 1.65, "W": 1.37, "Ir": -0.49}, "charges_of_unlike_sites_e": {"Ir1": -0.58, "Ir2": -0.44, "Ir3": -0.44, "Ir4": -0.51}, "mean_basin_volumes_Å3": {"Ti": 8.5, "W": 11.9, "Ir": 15.7}}, "ground_state": {"method": "r²SCAN", "program": "our DFT code", "energy_above_hull_meV_per_atom": 19, "magnetic_order": "none"}, "run_times": {"this_property": ["Our DFT code, r²SCAN single point with Bader charges (12 atoms, 486 k-points): 68 s on 4 vCPUs (Intel Xeon)."]}}